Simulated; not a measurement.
{"defect": "Ga in place of Hf", "place": "2.0 Å into the amorphous HfO₂ from interface 2, amorphous In₃GaZn₂O₈ over amorphous HfO₂", "stack": "amorphous HfO₂ on amorphous In₃GaZn₂O₈", "series": ["Ga on the Hf site of amorphous HfO₂ in a stack of amorphous HfO₂ on amorphous In₃GaZn₂O₈, by its depth at interface 2, amorphous In₃GaZn₂O₈ over amorphous HfO₂"], "model": "The clean cell has 260 atoms and is 11.0 × 11.0 Å in the plane. It repeats 14 Å of amorphous In₃GaZn₂O₈ and 12 Å of amorphous HfO₂, with no vacuum. The periodic stack has 14 Å of amorphous In₃GaZn₂O₈ and 12 Å of amorphous HfO₂, with two abrupt interfaces and no hydrogen. Both glasses were melted and quenched together, with walls to keep their cations from mixing, on the learned potential NEP89, and then annealed on the learned potential PET-MAD, while a restraint kept the layers from polarising along the normal. This one was chosen from 8 that r²SCAN relaxed, by their energies, gaps, built-in fields and odd coordinations. It was quenched as InGaZnO₄, and In then replaced half of the Ga, evenly in depth and on the sites with more neighbours. r²SCAN aged it by keeping whichever of 812 local disturbances lowered it, and relaxed its atoms and its period at a fixed area. The glass rearranged on that replacement, with atoms moving by up to 2.3 Å, so a site may have other neighbours than in the InGaZnO₄ stack. The disorder of so small a cell leaves a built-in field of about 0.4 V/nm in the amorphous In₃GaZn₂O₈, in r²SCAN. It is one model of many possible local structures.", "method": "Plane-wave PAW DFT in our DFT code, with waves that fade out about a cutoff of 510 eV and end at 561, the one k-point (¼, ¼, ¼) and 0.01 eV of Gaussian smearing. The meta-GGA r²SCAN and the screened hybrid HSE06 each relaxed all the atoms, at a fixed lattice. The learned potential PET-MAD, which knows no charge, relaxed 44 starts near this site and proposed 13 forms. Rough neutral single points, and then the relaxed states' orbitals, suggested which charges could be stable with the Fermi level between about -0.2 and 3.9 eV on HSE06's scale below. No charge past ±4 was tried, nor past ±2 in a cell that differs from the clean one only by an O atom or an added H. r²SCAN relaxed the likeliest forms, and some that were built by rule, with the charge +3, +2, +1, 0 or −1. In each charge that it held, it also relaxed any new form among the lowest two that another learned potential found from those forms and 32 or more distortions. That search had two rounds, whose starts and forms are counted together, repeats included. The second had more and other distortions, and handed up to twice as many forms to r²SCAN. HSE06 relaxed the lowest of them and further starts, with the charge +1, 0 or −1. Each charge's lowest state was then solved again, in every functional, with a free spin and a search for lower electronic states. A charge counts only if it stays at the defect. Its periodic images are removed by this study's own solution of Komsa and Pasquarello's model, with a Gaussian charge and a fitted dipole between layers of calculated permittivity, lined up at the far atoms. As a check, HSE06 relaxed each state again in a cell of twice the area, without that search. A layer's band edges are calculated apart, in the same functional on a k-mesh, and lined up by the potential at its inner atoms. They are the bulk material's, and lack a thin layer's confinement, though a monolayer's are those of the lone sheet. A crystal's have r²SCAN's shift from spin–orbit coupling, which nothing else has, and a glass's lie in the tails of its bands. No energy has vibrations or temperature.", "known_errors": "Against 10 measured levels of dangling bonds at Si and SiC under SiO₂, HSE06 was 0.58 eV off on average (28% of the gap). That failed our check, as it did no better between like cases than predicting no change. On Si its +1/0 levels were on average 0.31 eV too low (28%), and its 0/−1 levels 0.13 eV too high (12%). On SiC those of a C adatom over a second-layer C, which may not be the measured centre, were 2.01 eV too high (62%). Against 46 measured levels of main-group defects in bulk crystals, placed in the middle of such stacks' channels, HSE06 gave a value for 43, and was 0.13 eV off on average (7% of the gap). That missed our marks, but beat predicting no change between like cases. Against 24 measured levels of transition metals placed likewise, HSE06 was 0.18 eV off on average (13% of the gap). That passed our check. Against 9 measured levels in insulators, which are less surely assigned, HSE06 gave a value for 7, and was 0.54 eV off on average (8% of the insulator's calculated gap), mostly too low. That missed our marks, but beat predicting no change between like cases. Against 36 measured valence offsets at insulators, HSE06 was 0.73 eV off on average (36% of their size), mostly too low. That missed our marks, but beat predicting no change between like cases. HSE06's isotropic hyperfine couplings were a median of 22% from 9 measured ones. That missed our marks, but beat predicting no change between like cases. A 4×4 k-mesh moved r²SCAN's formation energies of seven defects by up to 0.03 eV (about 1%) in a stack on Si that is 12 Å wide, and a Si vacancy's by 0.18 eV (about 5%) in one of 11 Å. The search for forms had one round unless the method says two, and it can miss a lower one, above all in a glass. After one round, a harder search put some charge over 0.1 eV lower in r²SCAN in 18 of 70 random defects, by 0.55 eV on average (19% of those formation energies) and up to 1.3. After two, a third round did so in 8 of 50 others, by 0.47 eV on average (23% of those formation energies) and up to 1.0. A state with fewer than two unpaired electrons had our DFT code's light search for lower electronic states, and its standard one lowered none of 180 such states. In 139 defects, VASP's r²SCAN levels on the same structures differed by 0.02 eV on average (0.8% of the first layer's HSE06 gap).", "notes": ["In HSE06's charge +1 the stack's own anions have bonded to each other (O204–O225), which takes two holes. A level that makes such a bond may be the stack's own, and the search reaches it beside only some defects.", "The defect may have further levels in its own layer's wider gap, since a charge whose orbital lies in the bands of amorphous In₃GaZn₂O₈ can't be kept on it here.", "In HSE06 the valence band of amorphous HfO₂ reaches into the gap of amorphous In₃GaZn₂O₈, to 0.06 eV, so a level or a Fermi level under that lies in that band."], "conventions": "Edges, levels and orbitals count from each functional's own valence edge of amorphous In₃GaZn₂O₈, where that layer comes nearest to the defect. A formation energy has the Fermi level there, and exchanges atoms with α-Ga and hcp Hf. A solid element has its r²SCAN structure, a dense k-mesh, and no spin unless it's Cr, Mn, Fe, Co or Ni. A hybrid's energy for a metal is a doubtful zero, as the program often warned there of an unstable state, and its search lowered Co and Ni by 0.1 to 0.3 eV an atom. Atoms keep their numbers in the clean stack. The near atoms' places count from the defect's centre, with z across the layers. Each is at its periodic image nearest that, so a bond may cross the cell's edge. An IAO charge is an atom's charge in our DFT code's intrinsic atomic orbitals. A distortion includes any shift of whole layers against each other, which so small a cell can exaggerate.", "the_site_in_the_clean_stack_in_HSE06": {"atoms": [{"atom": "Hf145", "bonds_angstrom": ["O 2.048", "O 2.054", "O 2.093", "O 2.121", "O 2.169", "O 2.203", "O 2.580"], "iao_charge": 1.57}]}, "band_edges_eV": {"HSE06": {"amorphous In₃GaZn₂O₈": {"valence": 0.0, "conduction": 2.26}, "amorphous HfO₂": {"valence": 0.06, "conduction": 5.61}}, "HISS": {"amorphous In₃GaZn₂O₈": {"valence": 0.0, "conduction": 3.19}, "amorphous HfO₂": {"valence": 0.05, "conduction": 6.41}}, "TASK": {"amorphous In₃GaZn₂O₈": {"valence": 0.0, "conduction": 2.07}, "amorphous HfO₂": {"valence": -0.12, "conduction": 5.19}}, "r²SCAN": {"amorphous In₃GaZn₂O₈": {"valence": 0.0, "conduction": 1.18}, "amorphous HfO₂": {"valence": -0.05, "conduction": 4.4}}}, "lowest held charges as the Fermi level rises through the gap of amorphous In₃GaZn₂O₈": {"HSE06": ["+1", "−1"], "HISS": ["+1", "−1"], "TASK": ["+1", "−1"], "r²SCAN": ["+1", "−1"]}, "charge_transition_levels": [{"charges": "+1/0", "eV": {"HSE06": 1.86, "HISS": 2.37, "TASK": 0.6}, "against amorphous In₃GaZn₂O₈": {"in the gap": ["HSE06", "HISS", "TASK"]}, "in_HSE06": {"both_charges_can_be_the_lowest": false, "mass_weighted_distortion_angstrom_root_u": 15.5, "note": "The two charges differ in their bonds, so the distortion and any relaxation energy include that rebonding, which may have a barrier.", "from the edges of amorphous In₃GaZn₂O₈, eV": {"over_valence": 1.86, "under_conduction": 0.4}, "from the edges of amorphous HfO₂, eV": {"over_valence": 1.8, "under_conduction": 3.75}, "eV in a cell of twice the area": 1.88}}, {"charges": "+1/−1", "eV": {"HSE06": 1.34, "HISS": 1.85, "TASK": 0.25, "r²SCAN": 0.35}, "against amorphous In₃GaZn₂O₈": {"in the gap": ["HSE06", "HISS", "TASK", "r²SCAN"]}, "in_HSE06": {"both_charges_can_be_the_lowest": true, "mass_weighted_distortion_angstrom_root_u": 15.1, "note": "The two charges differ in their bonds, so the distortion and any relaxation energy include that rebonding, which may have a barrier.", "from the edges of amorphous In₃GaZn₂O₈, eV": {"over_valence": 1.34, "under_conduction": 0.92}, "from the edges of amorphous HfO₂, eV": {"over_valence": 1.29, "under_conduction": 4.27}, "eV in a cell of twice the area": 1.38}}, {"charges": "0/−1", "eV": {"HSE06": 0.82, "HISS": 1.34, "TASK": -0.11}, "against amorphous In₃GaZn₂O₈": {"in the gap": ["HSE06", "HISS"], "under the valence edge": ["TASK"]}, "in_HSE06": {"both_charges_can_be_the_lowest": false, "mass_weighted_distortion_angstrom_root_u": 5.9, "from the edges of amorphous In₃GaZn₂O₈, eV": {"over_valence": 0.82, "under_conduction": 1.44}, "from the edges of amorphous HfO₂, eV": {"over_valence": 0.77, "under_conduction": 4.79}, "at the fixed atoms of charge 0": {"vertical_level_eV": 2.46, "relaxation_energy_eV": 1.63}, "eV in a cell of twice the area": 0.87}}], "U = E(q+1) + E(q−1) − 2E(q), in eV, by q": {"0": {"HSE06": -1.04, "HISS": -1.03, "TASK": -0.71}}, "charge_states": [{"charge": "+1", "formation_energy_eV": {"HSE06": 5.86, "HISS": 5.76, "r²SCAN": 7.02}, "in_HSE06": {"net_spin_moment_mu_B": 0, "atoms": [{"atom": "Ga261", "bonds_angstrom": {"O258": 1.864, "O184": 1.865, "O224": 1.978, "O225": 1.991, "O219": 2.126}, "iao_charge": 1.05}, {"atom": "Ga7", "bonds_angstrom": {"O74": 1.802, "O133": 1.832, "O107": 1.835, "O181": 1.851}, "bond_angles_degrees": [89.8, 95.9, 112.6, 113.0, 113.9, 132.4], "iao_charge": 1.07, "iao_charge_in_the_clean_stack": 1.05}, {"atom": "O225", "bonds_angstrom": {"O204": 1.444, "Ga261": 1.991, "In39": 2.35}, "bond_angles_degrees": [103.4, 105.0, 145.5], "iao_charge": -0.43, "iao_charge_in_the_clean_stack": -0.8}, {"atom": "In27", "bonds_angstrom": {"O75": 2.097, "O81": 2.099, "O181": 2.128, "O234": 2.217, "O240": 2.292}, "iao_charge": 1.17, "iao_charge_in_the_clean_stack": 1.16}, {"atom": "O207", "bonds_angstrom": {"In31": 2.15, "Hf149": 2.172, "Hf150": 2.176}, "bond_angles_degrees": [100.3, 107.7, 133.4], "iao_charge": -0.82, "iao_charge_in_the_clean_stack": -0.83}, {"atom": "In36", "bonds_angstrom": {"O220": 2.003, "O69": 2.081, "O102": 2.191, "O240": 2.279, "O222": 2.324}, "iao_charge": 1.18, "iao_charge_in_the_clean_stack": 1.18}, {"atom": "O181", "bonds_angstrom": {"Ga7": 1.851, "In27": 2.128, "In39": 2.135, "Hf150": 2.537}, "bond_angles_degrees": [91.0, 98.4, 99.9, 111.0, 117.4, 128.0], "iao_charge": -0.81, "iao_charge_in_the_clean_stack": -0.81}, {"atom": "Zn53", "bonds_angstrom": {"O110": 1.887, "O94": 1.929, "O204": 1.953, "O67": 2.011}, "bond_angles_degrees": [87.6, 101.3, 105.4, 109.3, 115.2, 129.4], "iao_charge": 1.52, "iao_charge_in_the_clean_stack": 1.51}], "new_bonds_angstrom": {"In27–O240": 2.29, "In36–O222": 2.32, "Zn49–O99": 2.09, "Zn53–O67": 2.01, "Hf150–O181": 2.54, "O184–Ga261": 1.86, "O204–O225": 1.44, "O219–Ga261": 2.13, "O224–Ga261": 1.98, "O225–Ga261": 1.99, "O258–Ga261": 1.86}, "broken_bonds_angstrom": {"Ga7–O225": 3.28, "In27–O207": 2.59, "In36–O181": 3.44, "Zn53–O99": 2.69, "Hf150–O225": 3.56}, "largest_move_of_a_host_atom_angstrom": {"within 5 Å": 1.5, "beyond": 0.55}, "included_correction_for_periodic_images_eV": -0.01, "near_atoms_angstrom": {"Ga261": [-0.03, 0.07, -0.44], "O225": [-0.74, -0.75, 1.23], "O258": [1.44, -1.05, -0.7], "O224": [0.95, 1.68, 0.18], "O184": [-1.11, 1.15, -1.51], "O219": [-1.08, -1.54, -1.35], "O204": [-2.17, -0.73, 1.02], "O67": [-1.63, 2.28, 0.87], "O107": [0.6, 1.12, 2.88], "Hf152": [0.12, 2.88, 1.65], "Hf150": [2.38, -2.37, 0.68], "O74": [3.11, -0.46, 1.37], "Ga7": [2.05, 0.0, 2.76], "Hf162": [-2.34, -2.55, -0.02], "Zn53": [-2.94, 0.96, 1.64], "Hf158": [1.43, -2.06, -2.54], "Hf157": [2.42, 2.66, -0.85], "In39": [-0.39, -2.37, 2.89], "O181": [1.66, -1.78, 3.04], "O94": [-4.22, 1.59, 0.34], "O110": [-2.88, 1.23, 3.51], "O102": [-0.61, -0.96, 4.82], "O133": [2.99, 0.76, 4.14], "O207": [3.38, -3.99, 1.74], "In27": [2.78, -3.21, 4.14], "O222": [0.62, 1.72, 5.7], "In31": [2.8, 5.01, 2.27], "In36": [1.05, -0.51, 6.18], "O75": [1.74, -5.01, 3.87], "Hf149": [5.22, -4.12, 0.59], "O81": [4.5, -2.07, 4.52], "O240": [1.73, -2.69, 6.1], "O69": [2.97, -0.21, 6.94], "O220": [-0.14, -0.45, 7.79], "O234": [4.11, -4.78, 4.98]}}, "change of HSE06's formation energy in a cell of twice the area, eV": -0.01, "higher_forms_without_the_electronic_search": {"r²SCAN": [{"eV_higher": 0.25, "net_spin_moment_mu_B": 0, "new_bonds_angstrom": {"In36–O222": 2.29, "Zn53–O67": 2.05, "O99–Hf162": 2.38, "Hf150–O181": 2.41, "Hf162–O225": 2.15, "O184–Ga261": 1.88, "O204–O225": 1.45, "O204–Ga261": 1.94, "O219–Ga261": 2.0, "O224–Ga261": 1.97, "O258–Ga261": 1.89}, "broken_bonds_angstrom": {"Ga7–O225": 4.01, "In36–O181": 3.47, "Zn53–O99": 2.79, "Hf150–O225": 3.98, "Hf158–O219": 3.17, "Hf162–O204": 3.08}}, {"eV_higher": 0.31, "net_spin_moment_mu_B": 0, "new_bonds_angstrom": {"In36–O222": 2.28, "In39–O204": 2.14, "Hf150–O181": 2.41, "Hf162–O225": 2.21, "O184–Ga261": 1.84, "O204–O225": 1.48, "O219–Ga261": 2.21, "O224–Ga261": 1.95, "O225–Ga261": 1.97, "O258–Ga261": 1.86}, "broken_bonds_angstrom": {"Ga7–O225": 4.09, "In36–O181": 3.51, "In39–O225": 2.84, "Hf150–O225": 3.98, "Hf162–O204": 3.19}}]}}, {"charge": "0", "formation_energy_eV": {"HSE06": 7.72, "HISS": 8.12}, "in_HSE06": {"net_spin_moment_mu_B": 1, "atoms": [{"atom": "Ga261", "bonds_angstrom": {"O204": 1.901, "O258": 1.902, "O224": 1.951, "O225": 2.002, "O184": 2.102}, "iao_charge": 1.06}, {"atom": "O184", "bonds_angstrom": {"Ga261": 2.102, "Hf141": 2.335, "Hf153": 2.337}, "bond_angles_degrees": [96.5, 118.2, 144.6], "iao_charge": -0.46, "iao_charge_in_the_clean_stack": -0.79}, {"atom": "Hf166", "bonds_angstrom": {"O92": 1.933, "O219": 2.022, "O202": 2.058, "O247": 2.081, "O126": 2.131}, "iao_charge": 1.54, "iao_charge_in_the_clean_stack": 1.55}], "new_bonds_angstrom": {"O184–Ga261": 2.1, "O204–Ga261": 1.9, "O224–Ga261": 1.95, "O225–Ga261": 2.0, "O258–Ga261": 1.9}, "broken_bonds_angstrom": {"Hf166–O184": 2.94}, "largest_move_of_a_host_atom_angstrom": {"within 5 Å": 0.31, "beyond": 0.19}, "hirshfeld_spins": {"O184": 0.78}, "hyperfine_couplings_MHz": [{"atom": "O184", "isotope": "O-17", "isotropic": -51.9, "principal_values": [-308.1, 75.4, 77.0]}, {"atom": "Ga261", "isotope": "Ga-69", "isotropic": -52.8, "principal_values": [-54.1, -52.8, -51.4]}, {"atom": "O202", "isotope": "O-17", "isotropic": -15.3, "principal_values": [-41.9, -2.1, -1.9]}, {"atom": "O224", "isotope": "O-17", "isotropic": -11.4, "principal_values": [-31.0, -1.7, -1.6]}], "localised_orbitals": [{"eV": 2.2, "spin": "down", "filling": 0.0, "share_on_the_near_atoms": 0.83, "largest_shares": {"O184": 0.71}}], "included_correction_for_periodic_images_eV": 0.0, "near_atoms_angstrom": {"Ga261": [0.0, 0.0, 0.0], "O204": [-1.71, -0.55, 0.61], "O258": [1.44, -0.92, -0.83], "O224": [0.92, 1.7, 0.24], "O225": [0.72, -1.01, 1.57], "O184": [-0.87, 1.25, -1.45], "O219": [-1.08, -1.76, -1.59], "O67": [-1.63, 2.35, 0.83], "Hf150": [2.27, -2.25, 0.6], "O107": [0.61, 1.26, 2.95], "Hf162": [-2.31, -2.42, -0.04], "Ga7": [1.94, -0.07, 2.77], "Hf152": [0.07, 2.95, 1.7], "Zn53": [-2.99, 0.53, 1.55], "Hf158": [1.32, -2.01, -2.55], "Hf157": [2.41, 2.66, -0.83], "O74": [3.29, -0.65, 1.63], "Hf166": [-2.47, -0.84, -2.74], "Hf141": [-2.74, 2.5, -0.83], "O202": [-1.14, 0.36, -3.75], "O126": [-3.41, 1.0, -2.21], "Hf153": [-0.57, 2.23, -3.55], "O247": [-3.75, -1.82, -1.42], "O92": [-3.09, -1.87, -4.25]}}, "change of HSE06's formation energy in a cell of twice the area, eV": 0.01}, {"charge": "−1", "formation_energy_eV": {"HSE06": 8.55, "HISS": 9.46, "r²SCAN": 7.73}, "in_HSE06": {"net_spin_moment_mu_B": 0, "atoms": [{"atom": "Ga261", "bonds_angstrom": {"O258": 1.926, "O204": 1.933, "O184": 1.966, "O224": 1.972, "O225": 2.129}, "iao_charge": 1.05}], "new_bonds_angstrom": {"O184–Ga261": 1.97, "O204–Ga261": 1.93, "O224–Ga261": 1.97, "O225–Ga261": 2.13, "O258–Ga261": 1.93}, "largest_move_of_a_host_atom_angstrom": {"within 5 Å": 0.34, "beyond": 0.14}, "included_correction_for_periodic_images_eV": 0.06, "near_atoms_angstrom": {"Ga261": [-0.07, 0.09, -0.11], "O258": [1.43, -0.89, -0.84], "O204": [-1.74, -0.57, 0.6], "O225": [0.71, -0.98, 1.56], "O224": [0.96, 1.73, 0.28], "O184": [-1.01, 1.11, -1.51], "O219": [-1.03, -1.82, -1.58], "O67": [-1.59, 2.28, 0.94], "Hf150": [2.23, -2.21, 0.59], "O107": [0.62, 1.27, 3.0], "Hf162": [-2.3, -2.44, -0.04], "Ga7": [1.92, -0.07, 2.76], "Hf152": [0.11, 2.94, 1.73], "Zn53": [-2.99, 0.52, 1.56], "Hf158": [1.29, -2.01, -2.55], "Hf157": [2.41, 2.67, -0.81], "O74": [3.29, -0.64, 1.64]}}, "change of HSE06's formation energy in a cell of twice the area, eV": 0.05, "higher_forms_without_the_electronic_search": {"r²SCAN": [{"eV_higher": 0.56, "net_spin_moment_mu_B": 0, "new_bonds_angstrom": {"In27–O238": 2.42, "In35–O230": 2.19, "Zn53–O125": 2.16, "O67–Hf142": 2.64, "O67–Hf155": 2.26, "Hf141–O204": 2.15, "Hf152–O204": 2.33, "Hf175–O189": 2.65, "O184–Ga261": 1.99, "O204–Ga261": 2.06, "O219–Ga261": 2.07, "O224–Ga261": 1.98, "O225–Ga261": 1.97, "O258–Ga261": 1.99}, "broken_bonds_angstrom": {"In32–O230": 3.0, "O125–Hf155": 4.04, "Hf141–O189": 2.9, "Hf141–O208": 3.1, "Hf155–O238": 3.85, "Hf158–O219": 3.21, "Hf162–O204": 3.97}}]}}], "to_add_to_HSE06's_formation_energies_eV": {"with Hf from amorphous HfO₂ that is in equilibrium with the element O": -10.39}, "charges_tried_and_not_held": {"r²SCAN": {"+3": "a hole lay in the stack's own filled states, wholly or in part", "+2": "a hole lay in the stack's own filled states, wholly or in part", "0": "a hole lay in the stack's own filled states, wholly or in part"}}, "agreement_of_the_functionals": {"formation_energies_of_one_sign": "3 of 3"}, "run_times": ["r²SCAN relaxation in our DFT code, 10 runs (260 atoms): 135 to 1,413 s each on 16 vCPUs (AMD EPYC, Intel Xeon, Intel Xeon 6975P-C).", "search of the defect's forms with the learned potential PET-MAD, 2 runs (260 atoms): 152 to 194 s each on 16 vCPUs (Intel Xeon).", "r²SCAN single point with a search for lower states in our DFT code, 2 runs (260 atoms): 195 to 209 s each on 32 vCPUs (AMD EPYC).", "r²SCAN rough single points on the proposed forms in our DFT code, 3 runs (260 atoms): 123 to 220 s each on 16 vCPUs (AMD EPYC, AMD EPYC 9R45).", "relaxations with a learned potential, and not DFT, 3 runs (260 atoms): 9 to 14 s each on one shared H100.", "r²SCAN relaxation in our DFT code, 8 runs (260 atoms): 14 to 39 s each on one H100.", "r²SCAN single point with a search for lower states in our DFT code (260 atoms): 20 s on one H100.", "HSE06 relaxation in our DFT code (260 atoms): 35 s on one H200.", "HSE06 single point with a search for lower states in our DFT code (260 atoms): 1,199 s on 32 vCPUs (AMD EPYC).", "HSE06 relaxation in our DFT code, 2 runs (260 atoms): 418 to 620 s each on 32 vCPUs (AMD EPYC, Intel Xeon).", "HSE06 relaxation in our DFT code, 6 runs (260 to 520 atoms): 41 to 196 s each on one H100.", "HSE06 single point with a search for lower states in our DFT code, 4 runs (260 atoms): 63 to 70 s each on one H100.", "HISS single point with a search for lower states in our DFT code, 3 runs (260 atoms): 82 to 98 s each on one H100.", "HISS single point with a search for lower states in our DFT code (260 atoms): 1,479 s on 32 vCPUs (AMD EPYC).", "TASK single point with a search for lower states in our DFT code, 3 runs (260 atoms): 19 s each on one H100.", "TASK single point with a search for lower states in our DFT code (260 atoms): 177 s on 32 vCPUs (AMD EPYC)."]}